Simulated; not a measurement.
{"formula": "GaTe", "space_group": "C2/m", "property": "the band gap in LAK, TASK, mTASK or HLE17, semilocal stand-ins for a hybrid", "method": {"name": "a meta-GGA made for gaps, starting from the crystal as relaxed in r²SCAN+rVV10", "program": "VASP 6.6.1", "settings": {"functional": "HLE17"}, "run_in": "HLE17", "in_general": "Each meta-GGA is self-consistent on the ground state's structure and magnetic order, without spin–orbit coupling. Against measured gaps, our mean signed errors for s–p semiconductors and for insulators over 4.5 eV were: TASK +0.1 and −0.5 eV, mTASK +0.4 and +0.5, LAK −0.2 and −2.4, HLE17 −0.3 and −1.7, and r²SCAN −0.6 and −2.5. All were low for oxides with empty d shells, and TASK averaged −0.7 in oxides and fluorides. VASP gives the levels, and our own scripts find the band edges. Any check in GPAW calls Libxc through a wrapper of our own for LAK and HLE17, and makes some of its PAW files afresh.", "caveats": ["HLE17's authors scaled its exchange and correlation empirically, partly to match semiconductors' measured band gaps, and this crystal may have been among those used."]}, "values": {"band_gap_in_HLE17_in_eV": 1.37, "excess_of_the_least_direct_gap_over_the_band_gap_in_HLE17_in_eV": 0.01}, "structure": {"cell": {"a": 17.595, "b": 4.084, "c": 10.542, "beta": 105.27}, "sites": [["Ga", "4i", 0.0629, 0, 0.0825], ["Ga", "4i", 0.2604, 0, 0.6987], ["Ga", "4i", 0.3623, 0, 0.5829], ["Te", "4i", 0.0409, 0, 0.3254], ["Te", "4i", 0.3395, 0, 0.3248], ["Te", "4i", 0.345, 0, 0.9481]], "relaxed_in": "r²SCAN+rVV10", "starting_structure": "a measured one from the Crystallography Open Database"}, "notes_on_the_results": {"notes": ["Band gap in HLE17, by VASP, on the structure that r²SCAN+rVV10 gave: 1.37 eV, indirect, from the zone-boundary point k = (1, 0, −0.5) to a point near k = (1, 0, −0.33). At their nearest, the two edges' k-points lie 0.10 Å⁻¹ apart. The least direct gap is 1.38 eV, at a point near k = (1, 0, −0.39). Here k is in the reciprocal axes of the conventional cell.", "Band gap in r²SCAN+rVV10 itself, by our DFT code in the ground state: 1.31 eV, indirect, from the zone-boundary point k = (1, 0, −0.5) to a point near k = (0.95, 0, −0.29)."]}, "run_times": {"this_calculation": ["VASP, HLE17 ground state and band-edge search (12 atoms, 36 k-points): 6.5 min on 16 vCPUs (AMD EPYC)."]}}